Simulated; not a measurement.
{"formula": "Ra2LaNbO6", "space_group": "C2/m", "property": "relaxed structure and formation energy", "method": {"name": "r²SCAN", "program": "dft", "known_error": "On oxides and halides in our tests, it missed measured formation enthalpies by 0.07 eV per atom and volumes by 1% on average."}, "notes": ["A learned potential took the relaxation's first steps, and DFT finished it. No distortion of lower symmetry was looked for, except any that an order of spins or orbitals brings, so the crystal may be unstable against one.", "The values with spin–orbit coupling rest on a further run, with no atom moved. All the others leave it out.", "The hull is built from a list of measured and predicted phases of these elements, in the same method. Most of those were relaxed by a learned potential and then loosely by DFT, which in a few left the potential's cell as it was.", "In our tests the cohesive energies of 22 transition metals missed by 0.4 eV per atom on average, and a compound carries its elements' errors in proportion.", "A label such as O1 counts that element's sites, in the structure's order.", "The formation energy is relative to bcc Ra, double hcp La, bcc Nb and O₂ molecules.", "Nearly all the compounds of Ra from which the hull is built are copies of like elements' compounds, so a missing competing phase is likelier than usual.", "Radium has no stable isotope, so this crystal is radioactive.", "In a wide-gap oxide of Ti, V, Nb, Ta, Mo or W, the gap in r²SCAN is typically 0 to 15% below the measured edge of absorption, by our tests."], "values": {"formation_energy_eV_per_atom": -3.239, "energy_above_hull_meV_per_atom": 0, "cohesive_energy_eV_per_atom": 6.27, "band_gap_eV": 3.51, "gap_is_direct": false, "least_direct_gap_eV": 3.57, "density_g_per_cm3": 7.73, "volume_Å3_per_atom": 16.76, "magnetic_order": "none", "formation_energy_with_spin_orbit_eV_per_atom": -3.238, "band_gap_with_spin_orbit_eV": 3.51, "least_direct_gap_with_spin_orbit_eV": 3.57, "dimensions_of_bonding": 3, "is_polar": false, "nearest_neighbours_Å": {"Nb–O": 2.01, "La–O": 2.39, "Ra–O": 2.86}, "neighbours": {"Ra": "12 O at 2.86 to 3.37 Å [RaO₁₂ cuboctahedron]", "La": "6 O at 2.39 Å [LaO₆ octahedron]", "Nb": "6 O at 2.01 Å [NbO₆ octahedron]", "O1": "1 Nb at 2.01 Å, 1 La at 2.39 Å and 4 Ra (1 at 2.86, 2 at 3.11 and 1 at 3.37 Å)", "O2": "1 Nb at 2.01 Å, 1 La at 2.39 Å and 4 Ra at 2.95 to 3.26 Å"}, "shortest_distances_of_other_pairs_Å": {"Ra–Nb": 3.78, "Ra–La": 3.79}, "lowest_mixture_of_other_formulas": [{"formula": "Ra4Nb2O9", "space_group": "P6_3/m", "share_of_atoms": 0.75, "formation_energy_eV_per_atom": -3.05, "structure_is_by_analogy": true}, {"formula": "La2O3", "space_group": "P-3m1", "share_of_atoms": 0.25, "formation_energy_eV_per_atom": -3.683, "structure_is_from": "the Materials Project"}], "energy_above_that_mixture_meV_per_atom": -31}, "structure": {"cell": {"a": 10.702, "b": 6.176, "c": 6.214, "beta": 125.32}, "sites": [["Ra", "4i", 0.2492, 0, 0.7475], ["La", "2a", 0, 0, 0], ["Nb", "2d", 0, 0.5, 0.5], ["O", "4i", 0.2723, 0, 0.2298], ["O", "8j", 0.0223, 0.2707, 0.2955]], "relaxed_in": "r²SCAN", "before_relaxation": {"source": "a guess, made by putting other elements into another crystal's structure, with its cell estimated from like compounds, by learned potentials and a fit to DFT's volumes", "space_group": "C2/m", "cell": {"a": 10.656, "b": 6.163, "c": 6.222, "beta": 125.04}, "sites": [["Ra", "4i", 0.2488, 0, 0.7471], ["La", "2a", 0, 0, 0], ["Nb", "2d", 0, 0.5, 0.5], ["O", "4i", 0.2717, 0, 0.2323], ["O", "8j", 0.0218, 0.2695, 0.2947]]}}, "notes_on_the_results": {"notes": ["Through its 12 O, Ra shares faces with 6 Ra, 4 La and 4 Nb, and corners with 12 Ra. Through its 6 O, La shares faces with 8 Ra, and corners with 6 Nb. Through its 6 O, Nb shares faces with 8 Ra, and corners with 6 La.", "Another structure of this formula, one built by analogy with a form of Ba₂GdNbO₆, in space group I4/m, is level with the crystal, and has nearly the same volume.", "The relaxed crystal is itself among the listed phases, one built by analogy with a form of Ba₂LaNbO₆.", "No moments survive from a start with parallel spins.", "The band gap is indirect, from a point near k = (0.62, 0.37, −0.57) to the zone-boundary point k = (1, 0, 0). The least direct gap lies at the zone-boundary point k = (1, 0, 0). Here k is in the reciprocal axes of the conventional cell."]}, "run_times": {"relaxation_and_ground_state": ["The learned potential PET-MAD, first guess at the structure, which DFT may not use (10 atoms): 11 s on 4 vCPUs (Intel Xeon).", "r²SCAN single point, 3 runs (10 atoms): from 15 s (48 k-points) to 40 s (6×6×6 k-mesh) on 4 vCPUs (Intel Xeon), summing to 87 s.", "r²SCAN relaxation (10 atoms, 60 k-points, 5 steps): 73 s on 4 vCPUs (Intel Xeon).", "r²SCAN single point with band energies, 3 runs (10 atoms, 60 k-points): from 20 s (bands at 30 k-points) to 37 s (bands at 117 k-points) on 4 vCPUs (Intel Xeon), summing to 90 s.", "r²SCAN+SOC single point with band energies (10 atoms, 48 k-points, bands at 12 k-points): 44 s on 16 vCPUs (Intel Xeon).", "Together these used 29 vCPU-minutes."]}}